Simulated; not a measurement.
{"formula": "YV2Co2", "space_group": "I4/mmm", "property": "relaxed structure and formation energy", "method": {"name": "r²SCAN", "program": "dft", "known_error": "On alloys and other crystals with few anions or none in our tests, it missed measured formation enthalpies by 0.05 eV per atom and volumes by 1.5% on average. Its competing phases and elements may have used any of our builds. Put on one zero, their energies agreed within 0.13 meV per atom in nine of ten, but about one magnetic run in fifty ended in another state."}, "notes": ["A learned potential took the relaxation's first steps, and DFT finished it. No distortion of lower symmetry was looked for, except any that an order of spins or orbitals brings, so the crystal may be unstable against one.", "The hull is built from a list of measured and predicted phases of these elements, in the same method. Most of those were relaxed by a learned potential and then loosely by DFT, which in a few left the potential's cell as it was.", "In our tests the cohesive energies of 22 transition metals missed by 0.4 eV per atom on average, and a compound carries its elements' errors in proportion.", "The states at the Fermi level are averaged over about 0.1 eV.", "The formation energy is relative to hcp Y (ferromagnetic in r²SCAN, unlike the real metal; the moments lower that metal by about 40 meV per Y atom), bcc V and ferromagnetic fcc Co (lower in r²SCAN than its usual form).", "Our list of phases has no other structure of this formula, so none was compared.", "r²SCAN puts the magnetic metals Cr, Fe and Co too low in energy beside many of their compounds, so one that has been made can seem unstable, most of all where that element is among its competing phases. In our tests, the formation energies of CoSb, Co₂P, Zr₂Co, HfCo₂, FeGe, FeSi and Cr₃Si lay about 0.1 to 0.2 eV per atom above measured ones, but those of Pt's alloys with Cr or Fe (CrPt₃, FePt, FePt₃ and Fe₃Pt) lay about as far below."], "structure": {"cell": {"a": 4.02, "c": 9.542}, "sites": [["Y", "2a", 0, 0, 0], ["V", "4d", 0, 0.5, 0.25], ["Co", "4e", 0, 0, 0.3723]], "relaxed_in": "r²SCAN", "before_relaxation": {"source": "a calculated one from the Alexandria database", "space_group": "I4/mmm", "cell": {"a": 4.048, "c": 9.61}, "sites": [["Y", "2a", 0, 0, 0], ["V", "4d", 0, 0.5, 0.25], ["Co", "4e", 0, 0, 0.3724]]}}, "values": {"formation_energy_eV_per_atom": -0.048, "energy_above_hull_meV_per_atom": 95, "cohesive_energy_eV_per_atom": 4.63, "band_gap_eV": 0.0, "states_at_fermi_level_per_eV_per_atom": 0.73, "unenhanced_sommerfeld_coefficient_mJ_per_K2_per_mol_of_atoms": 1.72, "density_g_per_cm3": 6.65, "volume_Å3_per_atom": 15.42, "magnetic_order": "none", "dimensions_of_bonding": 3, "is_polar": false, "nearest_neighbours_Å": {"V–Co": 2.32, "Y–Co": 3.09}, "neighbours": {"Y": "8 Co at 3.09 Å and 8 V at 3.12 Å", "V": "4 Co at 2.32 Å, 4 V at 2.84 Å and 4 Y at 3.12 Å [distorted cuboctahedron]", "Co": "4 V at 2.32 Å, 1 Co at 2.44 Å and 4 Y at 3.09 Å"}, "lowest_mixture_of_other_formulas": [{"formula": "V3Co", "space_group": "Pm-3n", "share_of_atoms": 0.533, "formation_energy_eV_per_atom": -0.16, "structure_is_from": "the Materials Project"}, {"formula": "YCo", "space_group": "R-3m", "share_of_atoms": 0.32, "formation_energy_eV_per_atom": -0.116, "structure_is_from": "the Materials Project"}, {"formula": "Y3Co8", "space_group": "Im-3m", "share_of_atoms": 0.147, "formation_energy_eV_per_atom": -0.14, "structure_is_by_analogy": true}], "energy_above_that_mixture_meV_per_atom": 95}, "notes_on_the_results": {"notes": ["No lower state came from starting with parallel or opposed spins."]}, "run_times": {"relaxation_and_ground_state": ["The learned potential PET-OMat, first guess at the structure, which DFT may not use (5 atoms): 9 s on 4 vCPUs (Intel Xeon).", "r²SCAN single point, 16 runs: from 8 s (5 atoms, 576 k-points, light settings) to 39 s (10 atoms, 288 k-points, spin-polarised, light settings) on 4 vCPUs (AMD EPYC), summing to 5.1 min.", "r²SCAN relaxation (5 atoms, 512 k-points, 5 steps): 21 s on 4 vCPUs (AMD EPYC).", "r²SCAN single point with band energies (5 atoms, 576 k-points, bands at 284 k-points): 15 s on 4 vCPUs (AMD EPYC).", "Together these used 23 vCPU-minutes."]}}